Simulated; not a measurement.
{"formula": "Ca(NH2SO3)2·4H2O", "space_group": "C2/c", "property": "effective masses", "method": {"name": "r²SCAN+rVV10 without spin–orbit coupling or phonons, as the bare bands' conductivity masses, averaged over each edge's carriers at 300 K", "program": "The DFT code and BoltzTraP2 26.3.1", "known_error": "We have no test on bands as narrow as its holes', whose masses depend strongly on the functional, and whose real carriers often hop as small polarons, while in our tests the electrons' masses of 12 semiconductors were 8% off HSE06's."}, "notes": ["The layers lie in the ab plane.", "A carrier's mass is the harmonic mean over directions.", "The distance to the next band is the least at one k-point, among the states within 0.1 eV of the edge.", "A density-of-states mass gives the effective density of states at 300 K, and can lie under the conductivity mass where a band isn't parabolic.", "Values are capped at 50 mₑ. A heavier mass is only rough, and the interpolation's noise can make it far too light.", "Coordinates of k are in the reciprocal axes of the conventional cell.", "The remaining notes are on the crystal's structure and ground state.", "The gap in r²SCAN+rVV10 is typically 20 to 30% too narrow, by our tests."], "structure": {"cell": {"a": 11.687, "b": 7.492, "c": 11.261, "beta": 99.22}, "sites": [["Ca", "4e", 0, 0.0654, 0.25], ["N", "8f", 0.138, 0.3963, 0.7908], ["H", "8f", 0.0491, 0.3136, 0.4635], ["H", "8f", 0.0718, 0.3733, 0.101], ["H", "8f", 0.0853, 0.1214, 0.9932], ["H", "8f", 0.1408, 0.3094, 0.861], ["H", "8f", 0.1691, 0.4783, 0.3106], ["H", "8f", 0.1909, 0.0169, 0.9542], ["S", "8f", 0.1866, 0.3033, 0.6798], ["O", "8f", 0.02, 0.2702, 0.0889], ["O", "8f", 0.1179, 0.0754, 0.9245], ["O", "8f", 0.1252, 0.1334, 0.6602], ["O", "8f", 0.1582, 0.4275, 0.5773], ["O", "8f", 0.1874, 0.226, 0.2945]], "relaxed_in": "r²SCAN+rVV10", "starting_structure": "a calculated one from the Materials Project"}, "values": {"electron_mass_mₑ": 0.55, "electron_masses_by_direction_mₑ": {"at 4° from c": 0.51, "along b": 0.56, "at 4° from the normal to the bc plane": 0.59}, "electron_mass_within_layers_mₑ": 0.57, "electron_density_of_states_mass_mₑ": 0.55, "effective_density_of_conduction_states_at_300_K_per_cm3": 1e+19, "conduction_bottom_at": "Γ", "distance_to_the_next_conduction_band_eV": 1.11, "hole_mass_mₑ": "over 50", "hole_masses_by_direction_mₑ": {"at 9° from [10−1]": 32, "at 11° from [101]": "over 50", "along b": "over 50"}, "hole_mass_within_layers_mₑ": "over 50", "hole_density_of_states_mass_mₑ": 18, "effective_density_of_valence_states_at_300_K_per_cm3": 1.9e+21, "valence_top_at": "zone-boundary point k = (1, 0, 0)", "distance_to_the_next_valence_band_eV": 0.0}, "ground_state": {"method": "r²SCAN+rVV10", "program": "dft", "energy_above_hull_meV_per_atom": 65, "magnetic_order": "none"}, "notes_on_the_results": {"notes": ["Holes, whose edge lies at the zone-boundary point k = (1, 0, 0): 32.4 mₑ at 9° from [10−1], 100 at 11° from [101] and 130 along b, with a harmonic mean of 62. Within the layers the mass runs from 39.4 mₑ along a to 130 along b, with a harmonic mean of 60, or 44.1 with the heavier counted as 50. Their density-of-states mass, with all bands and valleys, is 17.6 mₑ. At the edge's own wavevector, the next band lies 0.05 eV lower. Among the states within 0.1 eV of the edge, that vertical distance falls to zero.", "The interpolation failed our checks on a uniform k-mesh of 108 points, so these masses are from one of 300, with any finer points near the band edges."]}, "run_times": {"this_property": ["r²SCAN+rVV10 single point with band energies, 10 runs (54 atoms, 18 k-points): from 15 s (bands at 34 k-points) to 62 s (bands at 320 k-points) on 16 vCPUs (AMD EPYC), summing to 7.3 min.", "BoltzTraP2, band interpolation and Boltzmann transport, 2 runs (54 atoms, 5 bands): 5 s (281 irreducible k-points) and 11 s (700 irreducible k-points) on 4 vCPUs (AMD EPYC).", "Together these used 2.0 vCPU-hours."]}}